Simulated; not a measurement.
{"formula": "CsPaUO6", "space_group": "Imma", "property": "band gap", "method": {"name": "HSE06, without phonons or spin–orbit coupling, but for the values that name the coupling", "program": "dft", "known_error": "In our three tests on gaps that end in an empty f level, HSE06 without spin–orbit coupling lay 0 to 1.1 eV above the measured optical gap."}, "notes": ["The change that spin–orbit coupling makes to the gap is from HSE06 made self-consistent with it.", "Coordinates of k are in the reciprocal axes of the conventional cell.", "The remaining notes are on the crystal's structure and ground state.", "Few compounds of Pa have been made, so a missing competing phase is likelier than usual."], "values": {"band_gap_eV": 3.86, "gap_type": "indirect, but nearly direct", "valence_top_at": "zone-boundary point k = (0, 0.5, 0.5)", "conduction_bottom_at": "Γ", "least_direct_gap_eV": 3.89, "least_direct_gap_at": "zone-boundary point k = (0, 0, 1)", "band_gap_with_spin_orbit_eV": 3.47, "gap_type_with_spin_orbit": "direct, or nearly so", "least_direct_gap_with_spin_orbit_eV": 3.47}, "structure": {"cell": {"a": 7.961, "b": 8.008, "c": 11.267}, "sites": [["Cs", "4e", 0, 0.25, 0.6259], ["Pa", "4c", 0.25, 0.25, 0.25], ["U", "4a", 0, 0, 0], ["O", "4e", 0, 0.25, 0.319], ["O", "4e", 0, 0.25, 0.9403], ["O", "16j", 0.184, 0.0539, 0.1228]], "relaxed_in": "r²SCAN", "starting_structure": "a calculated one from the Alexandria database"}, "ground_state": {"method": "r²SCAN", "program": "dft", "energy_above_hull_meV_per_atom": 7, "band_gap_eV": 2.27, "band_gap_with_spin_orbit_eV": 1.95, "magnetic_order": "none"}, "run_times": {"this_property": ["HSE06 single point with band energies, 2 runs (18 atoms): 65 s (16 k-points, bands at 1 k-point) and 2.6 min (3×3×3 k-mesh, bands at 7 k-points) on 16 vCPUs.", "HSE06+SOC single point with band energies (18 atoms, 16 k-points, bands at 1 k-point): 5.4 min on 32 vCPUs (Intel Xeon).", "Together these used 3.8 vCPU-hours."]}}